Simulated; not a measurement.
{"formula": "HgCd3Br8", "space_group": "R-3m", "property": "orbital make-up of the electronic states", "method": {"name": "r²SCAN+rVV10, with Löwdin's projections of the states", "program": "our DFT code", "known_error": "In our tests on 61 crystals, our DFT code and VASP agreed within 0.05 eV on a centre and 1 point on a share nine times in ten, but another choice of orbitals often changes a share by 10 to 60% of itself, and typically moves a centre by 0.1 eV, or by 0.3 for an early metal's d and 0.7 for a metal's p."}, "notes": ["Our DFT code projects the states on free atoms' orbitals, made orthogonal by Löwdin's method, and our own script averages over energy, so counts and shares are approximate.", "A shell's centre is the mean energy of the middle 80% of its filled states, over all its element's atoms, and its marks are the means around their 10% and 90% points. Its count includes its share of the bonds, so a formally empty shell has one too.", "In our tests against measurement (in arXiv:1505.05245 and arXiv:2007.11150), r²SCAN put the d states of Zn and Cd 1.6 to 3.2 eV too high.", "Energies are from the valence-band top, and states are counted down to −17 eV. A shell may have gaps between its marks, so its centre is a mean and needn't be a level. Weight in a distant band can pull a mark far out, and the centre too.", "The shares of the highest filled and the lowest empty state are means over any states that are degenerate with them. Those within 0.3 eV can differ, since a flatter band nearby can outweigh that state.", "These states are calculated without spin–orbit coupling, which would split Br 4p and Hg 5d.", "The remaining notes are on the crystal's structure and ground state.", "The gap of a halide in r²SCAN+rVV10 is typically 25 to 35% too narrow, by our tests."], "caution": "Some of these results are doubtful; see the notes after them.", "structure": {"cell": {"a": 7.99, "c": 18.865}, "sites": [["Hg", "3a", 0, 0, 0], ["Cd", "9e", 0.5, 0, 0], ["Br", "6c", 0, 0, 0.2504], ["Br", "18h", 0.1645, 0.8355, 0.5832]], "relaxed_in": "r²SCAN+rVV10", "starting_structure": "a calculated one from the Alexandria database"}, "values": {"filled_shells": {"Hg 5d": {"electrons_per_atom": 10.0, "centre_eV": -5.54, "lower_mark_eV": -5.7, "upper_mark_eV": -4.3}, "Cd 4d": {"electrons_per_atom": 10.0, "centre_eV": -7.24, "lower_mark_eV": -7.4, "upper_mark_eV": -7.1}, "Br 4p": {"electrons_per_atom": 5.6, "centre_eV": -1.64, "lower_mark_eV": -3.7, "upper_mark_eV": -0.4}}, "shares_within_0.3_eV_of_the_valence_band_top_percent": {"Br 4p": 91, "Hg 5d": 7, "Cd 4d": 1, "the rest": 1}, "shares_within_0.3_eV_of_the_conduction_band_bottom_percent": {"Br 4p": 36, "the rest": 64}, "shares_of_the_highest_filled_state_percent": {"Br 4p": 90, "Hg 5d": 9}, "shares_of_the_lowest_empty_state_percent": {"Br 4p": 33, "the rest": 67}}, "ground_state": {"method": "r²SCAN+rVV10", "program": "our DFT code", "energy_above_hull_meV_per_atom": 6, "magnetic_order": "none"}, "notes_on_the_results": {"notes": ["The rest of the states lies in shells that aren't named, such as most elements' outer s, or in no orbital, as between the atoms. At the conduction-band bottom it is so large that the named shells are a poor description. Most metals' empty p shells aren't projected on, so their neighbours' counts and shares take in part of that weight.", "The remaining notes are on the crystal's structure and ground state.", "The crystal's relaxation began in space group C2/m with 12 atoms in the primitive cell, and ended within 0.03 Å of the higher symmetry of space group R-3m."]}, "run_times": {"this_property": ["Our DFT code, r²SCAN+rVV10 single point with density of states (12 atoms, 4×4×4 k-mesh, 9×9×9 k-mesh for the density of states): 59 s on 16 vCPUs (Intel Xeon)."]}}